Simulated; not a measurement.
{"formula": "BaAl2O(BO3)2", "space_group": "R32", "property": "point defect", "of": {"defect": "O vacancy", "site": ["O", "18f", 0.0269, 0.5748, 0.9328]}, "method": {"name": "r²SCAN supercell at one k-point, searched from several starting structures in PBEsol, corrected for its size, and set against HSE06's band edges", "program": "VASP 6.6.1, with our DFT code for the band edges and the permittivity, and pydefect 0.10.1 for the correction", "known_error": "Seven anion vacancies' levels were 0.6 eV from measured ones on average; formation energies were 0.5 eV off for Schottky and Frenkel pairs, nearly all in halides, and a like calculation of neutral oxygen vacancies was 0.8 eV off."}, "notes": ["The remaining notes are on the crystal's structure and ground state.", "The gap in r²SCAN is typically 20 to 30% too narrow, by our tests."], "caution": "Some of these results are doubtful; see the notes after them.", "structure": {"cell": {"a": 5.022, "c": 24.519}, "sites": [["Ba", "3a", 0, 0, 0], ["Al", "6c", 0, 0, 0.4315], ["B", "6c", 0, 0, 0.2632], ["O", "3b", 0, 0, 0.5], ["O", "18f", 0.0269, 0.5748, 0.9328]], "relaxed_in": "r²SCAN", "starting_structure": "a calculated one from the Materials Project"}, "values": {"host_band_gap_eV": 6.39, "stable_charges": [2, 0, -1], "transition_levels": [{"charges": "+2/0", "above_valence_band_eV": 2.61, "below_conduction_band_eV": 3.78}, {"charges": "0/-1", "above_valence_band_eV": 6.06, "below_conduction_band_eV": 0.33}], "formation_energy_with_fermi_level_at_valence_band_top_eV": {"+2": -3.11, "+1": -0.34, "0": 2.11, "-1": 8.16, "-2": 15.22}, "formation_energy_with_fermi_level_in_mid_gap_eV": 2.11, "growth_for_these_energies": {"favours_the_defect": "most", "chemical_potentials_from_elements_at_0_K_eV": {"O": -4.36}, "in_equilibrium_with": ["the phases into which the crystal would decompose, in its place", "solid Al₂O₃ from the Materials Project", "solid Ba₇Al₆₄O₁₀₃ from the Materials Project", "solid Ba₆Al₄(B₆O₁₃)(B₆O₁₄)(BO₃)₂", "solid B₆O from the Materials Project"]}, "opposite_growth": {"chemical_potentials_from_elements_at_0_K_eV": {"O": -1.1}, "in_equilibrium_with": ["the phases into which the crystal would decompose, in its place", "O₂ gas at 1000 K and 1 bar"], "adds_to_formation_energy_eV": 3.26}, "unpaired_electrons": {"+2": 0, "0": 0, "-1": 1}, "capture_of_a_carrier": {"charge_before": 2, "captures": "electron", "zero_phonon_line_eV": 3.62, "relaxation_energy_eV": 2.19, "mean_phonon_energy_meV": 35, "huang_rhys_factor": 63.0, "classical_barrier_to_nonradiative_capture_eV": 0.23, "emission_peak_if_radiative_eV": 1.43, "emission_width_at_300_K_eV": 0.85}}, "ground_state": {"method": "r²SCAN", "program": "our DFT code", "energy_above_hull_meV_per_atom": 18, "magnetic_order": "none"}, "notes_on_the_results": {"notes": ["Charges from +2 to −2 were calculated, in a supercell of 48 atoms whose images lie 10.0 Å apart. There, at one mean-value k-point, away from Γ, VASP relaxed ten defect structures with PBEsol, and then, with r²SCAN, the best at each charge that the defect held. A relaxation stops, often at its first step in the second functional, once it is predicted to gain under 4 meV more in the first or 8 meV in the second, and that gain is counted. One that runs out of steps may have up to 50 meV left. The size correction (after Kumagai and Oba) uses a static permittivity of 4.9 to 6.2 by axis. Of two sites it is on the one that is lowest at a charge of +2, by 0.40 eV in PBEsol. Its other charges were started only there, and on another site its levels may differ.", "Aligned by the mean electrostatic potential, HSE06's valence-band top lies 0.82 eV below r²SCAN's, and its conduction-band bottom 0.31 eV above r²SCAN's, whose gap is 5.26 eV with the supercell's settings. Unless it is said below, a deep level stays put while those edges move, so its depth changes by that edge's shift.", "The level (+2/0) takes more than one electron at once (negative U), and there the charge +1 lies 0.16 eV higher.", "At a charge of +2, its nearest B (at first 1.37 Å away) moves about 0.55 Å outwards. At a charge of 0, its nearest B (at first 1.37 Å away) moves about 0.25 Å inwards. At a charge of −1, with one unpaired electron and 45% of the atoms' spin on one B, its nearest B (at first 1.37 Å away) moves about 0.25 Å inwards.", "These energies put the crystal 18 meV per atom above its competing phases of other formulas, which is within the functional's error, so it is taken as level with them, which narrows the chemical potentials' range or fixes them.", "At a charge of +2 the defect can capture an electron from the conduction-band bottom, which frees 3.62 eV. The atoms then move, by 6.5 amu^½ Å in mass-weighted distance, and give 2.19 eV to phonons, so the emission peaks at 1.43 eV. Of that relaxation, 0.42 eV is the correction for the cell's size, mostly for the ions' polarisation beyond it. The motion and its forces are only those within the cell. By the forces that set off that motion, the phonons' mean energy is 35 meV, and so the Huang–Rhys factor is 63. That makes the band 0.65 eV wide at half its height in the cold, and 0.85 eV at 300 K. The two states' parabolas cross 0.23 eV up, which is the classical barrier to capture without light. Any error in HSE06's gap passes into these energies. This capture is at the level (+2/+1), 2.77 eV above the valence-band top and 3.62 eV below the conduction-band bottom. That isn't among the levels above, since the state at a charge of +1 misses being stable by 0.16 eV where it comes nearest. In that state, with one unpaired electron and 39% of the atoms' spin on one B, its nearest B (at first 1.37 Å away) moves about 0.05 Å inwards. Stiff modes rule the phonons' mean energy, so the Huang–Rhys factor is a lower bound. The electron is taken from its band's edge, though by this method it first traps itself in this crystal, by perhaps 0.16 eV, which would lower the zero-phonon line by as much. In our tests in GaN, this method's emission peaks were 0.15 to 0.9 eV too low.", "O₂ is taken as no richer than at 1000 K and 1 bar, and all else is at 0 K. With the Fermi level less than 1.55 eV above the valence-band top its energy is below zero, so it would form until it had pushed the Fermi level back.", "HSE06 often makes so wide a gap too narrow, by a few tenths of an eV or, in the widest, by over 2 eV, so levels may lie further from one edge or both than is given, and one just inside the true gap may be missed. The edges' error also passes into the formation energies of charged states, and of those with a shallow or localised carrier."]}, "run_times": {"this_property": ["Our DFT code, r²SCAN single point (12 atoms, 64 k-points): 7 s on 4 vCPUs (AMD EPYC).", "Our DFT code, HSE06 single point with band energies (12 atoms, 32 k-points, bands at 1 k-point): 22 s on 16 vCPUs (AMD EPYC).", "Our DFT code, r²SCAN single point with band energies (12 atoms, 108 k-points, bands at 4 k-points): 10 s on 4 vCPUs (AMD EPYC).", "Our DFT code, r²SCAN DFPT Γ-point phonons, permittivity and Born charges with their ground state (12 atoms, 64 k-points, further k-points of its own for the field's response): 19 s on 16 vCPUs (AMD EPYC).", "pydefect, finite-size charge corrections, 15 runs: 2 to 4 s each on 4 vCPUs (AMD EPYC), summing to 37 s.", "Its runs, timed or not, include those on the perfect crystal, and any on an element, but not those behind its hull of competing phases."]}}